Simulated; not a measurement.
{"material": "amorphous Sn₄₇Ga₂₂In₂₂W₉ oxide", "nominal_atomic_percent": {"Ga": 7.67, "In": 7.67, "O": 65.16, "Sn": 16.38, "W": 3.14}, "how_its_cells_were_made": "The learned potential PET-MAD-S 1.6 cooled 6 melts of about 102 atoms (starting temperature 3200 to 3900 K) at 69 to 85 K/ps, with its pressure corrected to DFT's, to 45% of their starting temperature, and then to 300 K in a few ps. VASP, in r²SCAN+rVV10 without spin, then relaxed each glass's atoms and volume at 0 K. Springs kept the hot anions from pairing. So fast a quench leaves more disorder than a real glass has, and the composition may really crystallise or unmix.", "cells": 6, "density": {"method": "The volume that VASP's r²SCAN+rVV10 gave after the learned potential's quench.", "known_error": "It was 4% from the measured density (root mean square) in 45 oxide glasses and dense films.", "g_per_cm3": 6.5}, "thermal_conductivity": {"method": "Calculated by the harmonic theory of Allen and Feldman, in r²SCAN+rVV10 without spin, by our plane-wave PAW DFT code. That relaxed each cell's atoms again at its volume, to 0.003 eV/Å, and found its force constants by perturbation theory, at 500 eV and Γ. They were interpolated to 4×4×4 wavevectors, with the long-ranged forces of the Born charges. A mode's diffusivity sums its couplings to the others by the heat flux, and we gave that sum's delta function a Gaussian's standard deviation of 1 to 1.1 meV, which is four spacings of the lower half of the modes. The modes have Bose–Einstein statistics, and the structure is frozen at every temperature. Anharmonicity, the long free paths of sound waves, any electrons' heat and a film's interfaces are left out.", "known_error": "It usually reads low, and it failed its check on films. For about 55 bulk oxide glasses at room temperature, it gave a median 0.8 of the measured value, and 0.65 to 1.1 for eight in ten. About a quarter of those were measured as diffusivities, which we multiplied by our own heat capacities. For 19 oxide and nitride films the median was 0.8 too, but that range was 0.5 to 1.6, and it predicted the changes between one laboratory's films no better than assuming none. In–Zn and In–Ga–Zn oxides read 0.45 to 0.75, and no oxide of Hf or Zr could be checked. Other temperatures are nearly unchecked, and the cold values can be much lower still, as Si₃N₄'s was at 100 K.", "numerical_tests": "In tests on three to fourteen oxide cells each, other k-points, a higher cutoff or HSE06 moved the value at 300 K by under 2%. Twice the atoms moved Al₂O₃'s by 2%, and SiO₂'s by −1 ± 8%. VASP's force constants, with our own sum, agreed within 3% in two cells.", "at_300_k_w_per_m_k": 0.786, "its_standard_error_over_the_cells": 0.01, "by_cell_at_300_k_w_per_m_k": {"1": 0.801, "2": 0.77, "3": 0.741, "4": 0.786, "5": 0.801, "6": 0.818}, "thermal_diffusivity_at_300_k_mm2_per_s": 0.321, "by_temperature_w_per_m_k": {"100 K": 0.43, "150 K": 0.572, "200 K": 0.669, "250 K": 0.738, "300 K": 0.786, "400 K": 0.846, "500 K": 0.88, "600 K": 0.9}}, "minimum_thermal_conductivity": {"method": "Cahill and Pohl's formula, for comparison, with the speeds of sound from Voigt's averages of VASP's r²SCAN+rVV10 elastic constants. For those a learned potential proposed how the ions follow a strain.", "known_error": "For about 75 oxides and nitrides, the value at 300 K was a median 1.0 times the measured one, and 0.7 to 1.6 for eight in ten. Such cells' Young's moduli average about a fifth under the measured ones, so the speeds are probably a tenth low.", "longitudinal_and_transverse_speeds_km_per_s": [5.03, 2.6], "at_300_k_w_per_m_k": 0.93, "at_high_temperature_w_per_m_k": 1.0}, "thermodynamics": {"method": "Our harmonic sums over the same r²SCAN+rVV10 modes of our DFT code, at constant volume.", "known_error": "They weren't checked against measurements. They leave out anharmonicity, expansion, the glass transition and the configurational entropy.", "heat_capacity_j_per_g_k": {"100 K": 0.161, "150 K": 0.238, "200 K": 0.298, "250 K": 0.344, "300 K": 0.377, "400 K": 0.421, "500 K": 0.446, "600 K": 0.461}, "vibrational_entropy_at_300_k_j_per_k_and_mole_of_atoms": 20.1, "zero_point_energy_mev_per_atom": 68.7}, "vibrations": {"method": "Our sums over the same harmonic r²SCAN+rVV10 modes and Allen–Feldman diffusivities of our DFT code, with the cells pooled. A participation ratio is 1 where all atoms share a mode's energy equally.", "known_error": "They weren't checked against measurements. In four cells of various glasses, VASP's wavenumbers agreed within about 5 cm⁻¹ (root mean square). So small a cell describes the lowest band poorly, and overstates a localised mode's participation ratio.", "columns": ["per cent of the modes", "their mean diffusivity in mm²/s", "per cent of the conductivity at 300 K", "their mean participation ratio at Γ", "per cent of the infrared intensity at Γ, by the Born charges of every cell"], "by_wavenumber_per_cm": {"0 to 100": [9.3, 0.561, 21.5, 0.26, 1.2], "100 to 200": [19.7, 0.411, 32.1, 0.35, 5.4], "200 to 300": [17.8, 0.296, 19.5, 0.4, 13.9], "300 to 400": [12.0, 0.211, 8.4, 0.31, 14.9], "400 to 500": [11.0, 0.208, 6.5, 0.24, 20.8], "500 to 600": [11.3, 0.238, 6.5, 0.23, 20.3], "600 to 700": [9.3, 0.222, 4.1, 0.19, 11.3], "700 to 800": [6.4, 0.126, 1.3, 0.11, 6.0], "800 to 900": [2.1, 0.082, 0.2, 0.05, 4.3], "900 to 1000": [1.0, 0.028, 0.0, 0.02, 1.8], "1000 to 1100": [0.1, 0.011, 0.0, 0.03, 0.1]}}, "dielectric_response": {"method": "Perturbation theory in r²SCAN+rVV10 by our DFT code, on a shifted 2×2×2 mesh, with the ions' part from the harmonic modes at Γ. One soft mode can dominate that part in a cell, so these are medians over every cell.", "known_error": "These weren't themselves checked against measurements. In 356 oxide cells both constants were a median 2% above those of a method in VASP, whose static constant erred by about 25% against measured oxides. That one was 1.6 to 1.8 times too high for five of nine films with much La or Zr, and only 0.4 to 0.6 of the four highest measured constants, those of Nb₂O₅, SrTa₂O₆, LaLuO₃ and a bismuth borate.", "electronic_dielectric_constant": 4.21, "static_dielectric_constant": 15.4, "mean_born_charges_e": {"Ga": 3.14, "In": 3.44, "O": -2.08, "Sn": 4.12, "W": 5.6}}, "run_times": ["r²SCAN+rVV10 relaxation, perturbation theory with a field and Allen–Feldman sums in our DFT code, 6 runs (99 to 103 atoms): 569 to 707 s each on 16 vCPUs (AMD EPYC)."]}